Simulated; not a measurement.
{"formula": "ZrAu4Al2", "space_group": "Pnma", "property": "Mössbauer parameters", "of": {"nucleus": "197Au"}, "method": {"name": "r²SCAN", "program": "dft", "known_error": "Those of linear gold(I) were 11 to 38% too small, and those of square-planar gold(III) up to 1.9 mm/s off, most of all where the measured one is near zero."}, "notes": ["Spin–orbit coupling is left out, which can move the gradients at and beside Au. In our tests it moved some heavy elements' by next to nothing, and Bi's in Bi₂Se₃ by over half.", "Where the asymmetry is near 1, the signs and Vzz's axis say little.", "The line was fitted to shifts from −1.47 to +2.45 mm/s, so one outside that range may be further off."], "values": {"sites": {"Au1": {"isomer_shift_mm_per_s": null, "quadrupole_splitting_mm_per_s": 0.87, "Vzz_1e21_V_per_m2": 7.33, "asymmetry": 0.86, "Vzz_axis": "along b"}, "Au2": {"isomer_shift_mm_per_s": null, "quadrupole_splitting_mm_per_s": -1.73, "Vzz_1e21_V_per_m2": -15.1, "asymmetry": 0.7, "Vzz_axis": "at 74° to its shortest bond (to Al)"}, "Au3": {"isomer_shift_mm_per_s": null, "quadrupole_splitting_mm_per_s": -1.19, "Vzz_1e21_V_per_m2": -11.0, "asymmetry": 0.33, "Vzz_axis": "at 84° to its shortest bond (to Al)"}, "Au4": {"isomer_shift_mm_per_s": null, "quadrupole_splitting_mm_per_s": 1.8, "Vzz_1e21_V_per_m2": 14.7, "asymmetry": 0.99}}}, "structure": {"cell": {"a": 16.71, "b": 4.325, "c": 6.929}, "sites": [["Zr", "4c", 0.1444, 0.25, 0.0442], ["Au", "4c", 0.0658, 0.25, 0.4635], ["Au", "4c", 0.3041, 0.25, 0.2723], ["Au", "4c", 0.3144, 0.25, 0.8451], ["Au", "4c", 0.4635, 0.25, 0.3835], ["Al", "4c", 0.2125, 0.25, 0.5659], ["Al", "4c", 0.4647, 0.25, 0.7542]], "relaxed_in": "r²SCAN", "starting_structure": "a calculated one from the Alexandria database"}, "ground_state": {"method": "r²SCAN", "program": "dft", "energy_above_hull_meV_per_atom": 36, "magnetic_order": "none"}, "notes_on_the_results": {"notes": ["The parameters are for atoms at rest. Velocities are for the γ ray of 77.3 keV. The splitting has the sign of eQVzz, for the ground level's tabulated quadrupole moment Q of +547 mb (Stone, IAEA, INDC(NDS)-0833, 2021). A site's number counts its element's sites in the structure's order.", "At Au1 the isomer shift comes out as +3.09 mm/s.", "At Au2 the isomer shift comes out as +3.93 mm/s.", "At Au3 the isomer shift comes out as +3.08 mm/s.", "At Au4 the isomer shift comes out as +3.48 mm/s.", "At Au4 the asymmetry is so near 1 that the quadrupole splitting and Vzz have no sign.", "By Löwdin's projections in the DFT code, Au2's d orbitals hold 9.59 electrons, and dxy + dx²−y² − (dxz + dyz)/2 − dz² is +0.02, with z along the axis of Vzz; Au3's d orbitals hold 9.60 electrons, and dxy + dx²−y² − (dxz + dyz)/2 − dz² is +0.03, with z along the axis of Vzz; Au4's d orbitals hold 9.60 electrons, and dxy + dx²−y² − (dxz + dyz)/2 − dz² is +0.01, with z along the axis of Vzz. These counts move charge from anions to cations, so they compare only between sites with like neighbours, and to about 0.03 electron. A positive imbalance makes Vzz more positive, but uneven p orbitals, which aren't counted, often outweigh it.", "The isomer shift is against a source in Pt, from the density at the nucleus by a straight line that is fitted to the measured shifts of 12 sites. It misses those by nearly a fifth of their range, so the shift isn't given as a value."]}, "run_times": {"this_property": ["r²SCAN single point with electric field gradients (28 atoms, 192 k-points): 8.0 min on 4 vCPUs (Intel Xeon).", "r²SCAN single point with electric field gradients on a coarser k-mesh as a check (28 atoms, 112 k-points): 1.8 min on 4 vCPUs (Intel Xeon).", "r²SCAN single point (28 atoms, 160 k-points): 55 s on 16 vCPUs (Intel Xeon).", "Together these used 54 vCPU-minutes."]}}